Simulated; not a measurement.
{"reaction": "InEt3 + H2S → InEt2(SH) + C2H6", "what": "Exchange of Et in triethylindium with H2S, in the gas", "ligands": {"Et": "ethyl", "SH": "sulfanyl"}, "about": "Each species is calculated as one uncharged molecule in vacuum, in its lowest form found, whatever its form in a real solid, liquid or vapour. Molecules are chosen to fill series, and some have never been made.", "series": ["Exchange of Et in MEt3 with H2S, in the gas", "Exchange of X in InX3 with H2S, in the gas", "Exchange of Et in InEt3 with a co-reactant, in the gas"], "method": {"program": "The DFT code, in Gaussian basis sets, with all electrons and scalar relativity (X2C).", "structures": "Shapes, conformers and spins were searched with the learned potential OrbMol-v2. The lowest few of each spin were then relaxed in PBE0-D3(BJ), which also gave the harmonic vibrations. That used x2c-TZVPPall on C and H, and the energies' basis on other atoms.", "energies": "Single points on those structures, each with a search for lower electronic states, in x2c-TZVPPall (quadruple zeta from K on) with added diffuse functions, and with no counterpoise correction. Open shells are unrestricted, and so is a singlet where that lowers it. Each species has the spin that is lowest in ωB97M-V, which is the main method. ωB97M(2) is a double hybrid.", "CCSD(T)": "On restricted Hartree–Fock orbitals, in x2c-TZVPPall, plus MP2's change on going to x2c-QZVPPall with added diffuse functions. Hf to Hg instead have cc-pwCVTZ-PP and cc-pwCVQZ-PP, with core potentials. The valence is correlated, with any shells just under it, and the rest is frozen. It isn't extrapolated to a complete basis.", "thermal_terms": "An ideal gas at 1 bar, of rigid rotors with PBE0-D3(BJ)'s unscaled harmonic vibrations. The entropy of modes under about 100 cm⁻¹ is damped by Grimme's formula. Only one conformer counts, so entropies and free energies of floppy molecules are rough. All the methods share these terms, and the spin–orbit shift.", "charges_and_bond_orders": "Intrinsic charges and spin populations come from the DFT code's own form of intrinsic atomic orbitals, and bond orders are Wiberg–Mayer indices in similar orbitals.", "spin_orbit_coupling": "Its shift is that of self-consistent two-component PBE0, in a triple-zeta basis with spin–orbit core potentials on heavy atoms. A light degenerate radical has its first-order lowering instead, and a free F, Cl or Br atom has its hydride's shift plus that lowering (an atom's from the DFT code's built-in PBE atom)."}, "check_against_measurements": "This reaction counts as unchecked, as the check had too few cases like it. On 30 measured exchange enthalpies (nearly all the mean, per ligand, of replacing all of a centre's halides, methyls or hydrides with HF or water), ωB97M-V is off by a mean of 5 kJ/mol (11%), and passes the marks that were set beforehand.", "check_of_the_search": "Of 139 random reactions that were searched again, with 2.5 times the effort and other random starts, 0 of 263 species and 2 of 32 saddles came out over 4 kJ/mol lower. The largest fall in a barrier was 41 kJ/mol (13%). The reaction enthalpies moved by a mean of 0.1 kJ/mol (0.04%). That leaves out 1 whose repeat hadn't ended.", "products_less_reactants": {"enthalpy_at_298_K_kJ_per_mol": {"ωB97M-V": -136.1, "PBE0-D3(BJ)": -141.1, "r²SCAN-D4": -145.1, "ωB97M(2)": -138.7, "CCSD(T)": -136.4}, "agreement": "The 5 values agree on its sign. They span 9 kJ/mol, or 7% of ωB97M-V's.", "its_parts_kJ_per_mol": {"ωB97M-V electronic energy": -147.3, "spin–orbit shift": 0.1, "PBE0-D3(BJ) zero-point energy": 14.2, "heating to 298 K": -3.1}, "PBE0-D3(BJ)_entropy_at_298_K_J_per_mol_K": -11, "ωB97M-V_Gibbs_energy_at_1_bar_kJ_per_mol": {"298 K": -133, "500 K": -132, "700 K": -131}, "D3(BJ)_dispersion's_part_of_PBE0's_value_kJ_per_mol": 0.6}, "barrier": {"path": "One step, in the reactant's spin, in which one molecule of the co-reactant binds to the centre, and passes a hydrogen to the leaving ligand's donor atom. No other mechanism was searched, and one may be faster. Any complex of the two reactants isn't calculated here. Where a Lewis acid meets a base such as NH3 or H2O, the barrier from their complex can be higher by 100 kJ/mol or more.", "search": "It's the lowest found in 32 tries with the learned potential OrbMol-v2, refined in PBE0-D3(BJ). Only the potential's own saddle, which lies close by, was followed downhill to both sides.", "check_against_measurements": "This kind of step is unchecked, as the check had no such case. A check on 9 measured activation energies (of β-hydride elimination from alkyls of B, Al and Ga, and of the decay of SiH4, Si2H6 and GeH4) missed its marks, as only 5 gave a saddle in PBE0. With ωB97M-V added for such saddles, 9 of the same cases give one, and ωB97M-V is off by a mean of 10 kJ/mol (6.3%), and most on Si2H6, whose saddle lies under its products. Its changes between like molecules are 83% off, and too few are clear for a verdict.", "from_the_separate_reactants_to_the_saddle_without_tunnelling": {"enthalpy_at_298_K_kJ_per_mol": {"ωB97M-V": 31.2, "PBE0-D3(BJ)": 11.9, "r²SCAN-D4": 4.4, "ωB97M(2)": 31.3, "CCSD(T)": 30.0}, "agreement": "The 5 values agree on its sign. They span 27 kJ/mol, or 86% of ωB97M-V's.", "its_parts_kJ_per_mol": {"ωB97M-V electronic energy": 32.8, "spin–orbit shift": 0.3, "PBE0-D3(BJ) zero-point energy": 2.9, "heating to 298 K": -4.7}, "PBE0-D3(BJ)_entropy_at_298_K_J_per_mol_K": -164, "ωB97M-V_Gibbs_energy_at_1_bar_kJ_per_mol": {"298 K": 80, "500 K": 113, "700 K": 145}, "D3(BJ)_dispersion's_part_of_PBE0's_value_kJ_per_mol": -18.1}, "saddle_in_PBE0-D3(BJ)": {"imaginary_wavenumber_cm⁻¹": 983, "breaking": [{"bond": "S–H", "length_Å": 1.561, "order": 0.56}, {"bond": "In–C", "length_Å": 2.368, "order": 0.47}], "forming": [{"bond": "C–H", "length_Å": 1.592, "order": 0.26}, {"bond": "In–S", "length_Å": 2.75, "order": 0.41}], "moving_hydrogen's_intrinsic_charge_e": 0.17, "centre's_intrinsic_charge_e": 0.88, "atoms_Å": "In 0.000 0.000 0.000; C -1.768 2.347 0.996; C -0.345 2.065 0.537; H -2.037 1.756 1.876; H -1.907 3.399 1.264; H -2.501 2.110 0.221; H 0.376 2.319 1.318; H -0.088 2.680 -0.329; C -2.071 -2.449 -0.951; C -2.090 -1.001 -0.486; H -2.988 -2.735 -1.474; H -1.238 -2.639 -1.631; H -1.957 -3.136 -0.107; H -2.171 -0.328 -1.353; H -2.988 -0.776 0.098; C 1.750 -2.557 -0.251; C 1.522 -1.216 -0.936; H 2.523 -3.141 -0.759; H 2.065 -2.433 0.787; H 0.843 -3.165 -0.237; H 1.212 -1.359 -1.975; H 2.445 -0.633 -0.966; S -0.635 -1.405 2.277; H -1.425 -1.192 0.948; H -1.224 -0.332 2.829"}}, "rates": {"method": "Transition-state theory for this one path, with no tunnelling or recrossing, for a free precursor molecule in 100 Pa of the co-reactant. It's capped where the step or its reverse would outrun the collisions of hard spheres 5 Å across. Where the two bind by over about 90 kJ/mol, most of the precursor can be held as their complex, and reacts more slowly than this. It's the forward rate alone, in the high-pressure limit, so a small molecule at a reactor's pressure can be far slower, and a surface far faster. The rates aren't checked against measurements, and an error of 10 kJ/mol changes one 8-fold at 300 °C. The methods share their entropies, whose error can be tenfold too, and isn't in the spread.", "200 °C": {"log10_of_the_rate_per_s": {"ωB97M-V": -2.0, "PBE0-D3(BJ)": 0.1, "r²SCAN-D4": 0.9, "ωB97M(2)": -2.0, "CCSD(T)": -1.9}, "spread_across_methods_in_powers_of_ten": 3.0, "in_ωB97M-V": {"set_by": "the saddle", "ΔH_kJ_per_mol": 32, "log10_of_the_prefactor_of_exp(−ΔH/RT)_per_s": 1.5}}, "300 °C": {"log10_of_the_rate_per_s": {"ωB97M-V": -1.3, "PBE0-D3(BJ)": 0.5, "r²SCAN-D4": 1.1, "ωB97M(2)": -1.3, "CCSD(T)": -1.2}, "spread_across_methods_in_powers_of_ten": 2.5, "in_ωB97M-V": {"set_by": "the saddle", "ΔH_kJ_per_mol": 33, "log10_of_the_prefactor_of_exp(−ΔH/RT)_per_s": 1.7}}, "400 °C": {"log10_of_the_rate_per_s": {"ωB97M-V": -0.8, "PBE0-D3(BJ)": 0.7, "r²SCAN-D4": 1.3, "ωB97M(2)": -0.8, "CCSD(T)": -0.7}, "spread_across_methods_in_powers_of_ten": 2.1, "in_ωB97M-V": {"set_by": "the saddle", "ΔH_kJ_per_mol": 33, "log10_of_the_prefactor_of_exp(−ΔH/RT)_per_s": 1.8}}}, "species": [{"species": "InEt3", "name": "triethylindium", "formula": "C6H15In", "spin": "singlet", "starts_relaxed": {"by the learned potential": 32, "by DFT, until clearly higher": 3}, "in_PBE0-D3(BJ)": {"bonds_to_the_centre": [{"ligand": "Et", "count": 3, "distances_Å": {"In–C": 2.179}, "bond_order": 0.83, "relaxed_force_constant_N_per_m": 174, "ligand's_intrinsic_charge_e": -0.31}], "angles_degrees": {"C–In–C": [120]}, "centre's_charge_e": {"intrinsic": 0.94, "Bader": 1.2}, "dipole_moment_D": 0.06, "highest_filled_level_eV": -6.42, "orbital_gap_eV": 5.51, "zero_point_energy_kJ_per_mol": 505.0, "entropy_at_298_K_J_per_mol_K": 463, "strongest_harmonic_infrared_bands_[cm⁻¹,km/mol]": [[484, 91], [3023, 200], [3037, 52], [3084, 103], [3106, 122]], "atoms_Å": "In 0.000 0.000 0.000; C -1.177 2.696 1.109; C 0.153 2.005 0.838; H -1.796 2.124 1.804; H -1.046 3.693 1.542; H -1.763 2.819 0.195; H 0.740 1.920 1.759; H 0.771 2.600 0.158; C -1.951 -2.257 -0.988; C -1.944 -0.967 -0.178; H -2.946 -2.712 -1.033; H -1.630 -2.090 -2.019; H -1.274 -3.004 -0.567; H -2.639 -0.236 -0.601; H -2.301 -1.150 0.841; C 3.069 -0.205 -0.645; C 1.798 -1.044 -0.652; H 3.945 -0.779 -0.968; H 2.990 0.657 -1.312; H 3.292 0.187 0.350; H 1.909 -1.920 -0.004; H 1.600 -1.446 -1.650"}}, {"species": "H2S", "name": "hydrogen sulfide", "formula": "H2S", "smiles": "S", "spin": "singlet"}, {"species": "InEt2(SH)", "name": "diethyl(sulfanyl)indium", "formula": "C4H11InS", "spin": "singlet", "starts_relaxed": {"by the learned potential": 32, "by DFT, until clearly higher": 3}, "in_PBE0-D3(BJ)": {"bonds_to_the_centre": [{"ligand": "Et", "count": 2, "distances_Å": {"In–C": 2.163}, "bond_order": 0.84, "relaxed_force_constant_N_per_m": 182, "ligand's_intrinsic_charge_e": -0.27}, {"ligand": "SH", "count": 1, "distances_Å": {"In–S": 2.421}, "bond_order": 1.0, "relaxed_force_constant_N_per_m": 157, "ligand's_intrinsic_charge_e": -0.31}], "angles_degrees": {"C–In–C": [135], "C–In–S": [110, 115]}, "centre's_charge_e": {"intrinsic": 0.84, "Bader": 1.2}, "dipole_moment_D": 2.81, "highest_filled_level_eV": -6.98, "orbital_gap_eV": 6.0, "zero_point_energy_kJ_per_mol": 362.9, "entropy_at_298_K_J_per_mol_K": 430, "strongest_harmonic_infrared_bands_[cm⁻¹,km/mol]": [[326, 32], [467, 31], [3032, 91], [3096, 61], [3118, 56]], "atoms_Å": "In 0.000 0.000 0.000; C -1.753 -0.544 2.520; C -1.424 -1.143 1.161; H -0.865 -0.458 3.150; H -2.477 -1.157 3.065; H -2.180 0.457 2.429; H -2.323 -1.246 0.547; H -1.012 -2.150 1.263; C 1.694 1.028 -2.381; C 0.825 -0.159 -1.991; H 1.132 1.964 -2.364; H 2.537 1.154 -1.699; H 2.104 0.913 -3.389; H 1.393 -1.093 -2.029; H -0.010 -0.286 -2.684; S 0.912 1.930 1.141; H 0.217 1.713 2.269"}}, {"species": "C2H6", "name": "ethane", "formula": "C2H6", "smiles": "CC", "spin": "singlet"}], "run_times": ["search over shapes, conformers and spins, with the learned potential OrbMol-v2, 4 runs (3 to 22 atoms): 12 to 313 s each on 4 vCPUs (AMD EPYC, Intel Xeon).", "PBE0-D3(BJ) relaxations and vibrations, in the DFT code, 2 runs (17 to 22 atoms): 165 to 174 s each on 8 vCPUs (AMD EPYC).", "single points in four functionals, with PBE0's charges and bond orders, in the DFT code, 3 runs (17 to 25 atoms): 92 to 249 s each on 8 vCPUs (AMD EPYC).", "PBE0-D3(BJ) relaxations and vibrations, in the DFT code, 2 runs (3 to 8 atoms): 8 to 12 s each on 4 vCPUs (AMD EPYC).", "single points in four functionals, with PBE0's charges and bond orders, in the DFT code, 2 runs (3 to 8 atoms): 10 to 19 s each on 4 vCPUs (AMD EPYC).", "PBE0 single points without and with spin–orbit coupling, in the DFT code, 2 runs (22 to 25 atoms): 8 to 21 s each on 8 vCPUs (AMD EPYC).", "CCSD(T) in a triple-zeta basis, and MP2 in a quadruple-zeta one, in the DFT code (22 atoms): 199 s on 32 vCPUs (AMD EPYC).", "PBE0 single points without and with spin–orbit coupling, in the DFT code, 3 runs (3 to 17 atoms): 3 to 11 s each on 4 vCPUs (AMD EPYC).", "CCSD(T) in a triple-zeta basis, and MP2 in a quadruple-zeta one, in the DFT code, 2 runs (3 to 8 atoms): 7 to 8 s each on 4 vCPUs (AMD EPYC).", "CCSD(T) in a triple-zeta basis, and MP2 in a quadruple-zeta one, in the DFT code (17 atoms): 233 s on 16 vCPUs (AMD EPYC).", "search for the saddle point, with the learned potential OrbMol-v2 (25 atoms): 651 s on 4 vCPUs (AMD EPYC).", "PBE0-D3(BJ) saddle search and vibrations, in the DFT code (25 atoms): 231 s on 8 vCPUs (AMD EPYC).", "CCSD(T) in a triple-zeta basis, and MP2 in a quadruple-zeta one, in the DFT code (25 atoms): 21 s on one H200."]}